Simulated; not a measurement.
{"formula": "CsRuV2O8", "space_group": "C2/m", "property": "electric field gradients and quadrupole couplings", "method": {"name": "r²SCAN", "program": "dft", "known_error": "In our tests on 74 crystals, none a known magnet or with a U, 83 quadrupole couplings lay typically 10% from the measured ones, but small ones can be far off, and in four salts with nearly degenerate d orbitals Fe's Mössbauer splittings were mostly 1.6 to 3 times too large."}, "notes": ["The gradients are for atoms at rest. Vzz is the tensor's principal value of largest size. A coupling is the size of eQVzz/h, for the isotope's tabulated quadrupole moment Q (Stone, IAEA, INDC(NDS)-0833, 2021). A site's number counts its element's sites in the structure's order.", "The gradients are those of the magnetic state, whose order, uneven filling of the orbitals or slight distortion can give a site a gradient or an asymmetry that the structure's symmetry forbids. Where it makes a site's atoms differ, the largest is given. An NQR line leaves out the hyperfine field of that order, which would split it.", "The remaining notes are on the crystal's structure and ground state.", "r²SCAN can choose the wrong magnetic order, or give one to a crystal that really has none."], "caution": "The crystal's structure or ground state is in some doubt; see the notes after the results.", "structure": {"cell": {"a": 8.908, "b": 5.578, "c": 8.486, "beta": 94.77}, "sites": [["Cs", "2a", 0, 0, 0], ["Ru", "2c", 0, 0, 0.5], ["V", "4i", 0.3704, 0, 0.6839], ["O", "4i", 0.214, 0, 0.5499], ["O", "4i", 0.3251, 0, 0.8645], ["O", "8j", 0.0213, 0.2416, 0.3415]], "relaxed_in": "r²SCAN", "starting_structure": "a calculated one from the Open Quantum Materials Database"}, "values": {"sites": {"Cs": {"Vzz_1e21_V_per_m2": -5.31, "asymmetry": 0.27, "isotope": "133Cs", "quadrupole_coupling_size_MHz": 0.44, "highest_NQR_line_MHz": 0.094}, "Ru": {"Vzz_1e21_V_per_m2": 1.19, "asymmetry": 0.36, "isotope": "101Ru", "quadrupole_coupling_size_MHz": 13.2, "highest_NQR_line_MHz": 3.88}, "V": {"Vzz_1e21_V_per_m2": -1.94, "asymmetry": 0.36, "Vzz_axis": "towards a neighbouring O", "isotope": "51V", "quadrupole_coupling_size_MHz": 2.44, "highest_NQR_line_MHz": 0.516}, "O1": {"Vzz_1e21_V_per_m2": 5.84, "asymmetry": 0.4, "isotope": "17O", "quadrupole_coupling_size_MHz": 3.61, "highest_NQR_line_MHz": 1.05}, "O2": {"Vzz_1e21_V_per_m2": 0.38, "asymmetry": 0.09, "isotope": "17O", "quadrupole_coupling_size_MHz": 0.234, "highest_NQR_line_MHz": 0.07}, "O3": {"Vzz_1e21_V_per_m2": 6.62, "asymmetry": 0.4, "isotope": "17O", "quadrupole_coupling_size_MHz": 4.1, "highest_NQR_line_MHz": 1.19}}}, "ground_state": {"method": "r²SCAN", "program": "dft", "energy_above_hull_meV_per_atom": 9, "magnetic_order": "antiferromagnetic"}, "notes_on_the_results": {"notes": ["By Löwdin's projections, V's d orbitals hold 3.28 electrons, and dxy + dx²−y² − (dxz + dyz)/2 − dz² is −0.20, with z along the axis of Vzz. These counts move charge from anions to cations, so they compare only between sites with like neighbours, and to about 0.03 electron. A positive imbalance makes Vzz more positive, but uneven p orbitals, which aren't counted, often outweigh it.", "The remaining notes are on the crystal's structure and ground state.", "In its magnetic order, a distortion shifts atoms by up to 0.02 Å, which is averaged out in the structure that is given.", "Without a U, the gap in r²SCAN of a compound with moments on an open d shell can be several times too narrow.", "The ground state leaves out spin–orbit coupling, which is strong on Ru, and can change or remove the moments, and with them the order and any gap."]}, "run_times": {"this_property": ["r²SCAN single point with electric field gradients (24 atoms, 112 k-points, spin-polarised): 44 s on 16 vCPUs (Intel Xeon).", "r²SCAN single point (24 atoms, 112 k-points, spin-polarised): 33 s on 16 vCPUs (AMD EPYC).", "Together these used 21 vCPU-minutes."]}}